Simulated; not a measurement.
{"fragment": "Mo(C6H6)2", "formula": "MoC12H12", "covered_by": "O*, 20 in the cell, or 11.4 a nm²", "abbreviations": {"C6H6": "benzene, C6H6"}, "face": "Mo(110)", "about": "Part of a network of reactions for the thermal atomic layer deposition of Mo on itself. The slab was cut from the crystal at rev-vdW-DF2's lattice (a = 3.149 Å), and is 6.7 Å thick, with its lowest 50% of atoms held. In rev-vdW-DF2's tests of this slab with Cl, CO and an adatom, a finer k-mesh than the energies' moved an energy of adsorption by up to 0.03 eV (1.5%), a wider cell (where the site was the same) by 0.02 eV (0.8%), and more held layers by 0.02 eV (0.9%), where the percentages are of those energies' mean size. ", "method": "Plane-wave PAW DFT in our DFT code. rev-vdW-DF2 made the structures and vibrations, from starts that learned potentials proposed, and r²SCAN+rVV10, optB88-vdW and RPBE are single points on those structures. optB88-vdW is close kin to rev-vdW-DF2, so their agreement shows little. RPBE has no dispersion, so it binds large fragments too weakly, to the slab and to each other. A star marks what is adsorbed. Energies are electronic, with no zero-point energy unless they say so. PET-MAD ran with D3 dispersion. The slab is Mo100, with its lowest 50 atoms held, in a cell of 1.75 nm² by 27.5 Å, with a dipole correction. Its k-mesh is 2×2 shifted for structures and 3×3 for energies, which are extrapolated from a Gaussian smearing of 0.2 eV. Each energy had a search for lower electronic states. rev-vdW-DF2's also tested for a magnet, and the other methods have spin only where it found one. In a bond or a structure the slab's atoms are marked (s) and the layer's (l), and z is from the slab's highest atom under the layer alone. Atoms count as bonded within 1.22 times the sum of their covalent radii plus 0.1 Å, and hollows of different stacking aren't told apart. Wavenumbers are with the slab held still, so by the reduced mass the stretch of a bond to one of its atoms is too low, by up to about half where that atom is much the lighter. The layer is held still too, so the stretch of a heavy atom's bond to one of its light atoms can be several times too low. The layer's copies are spectators, and whatever the equation names is added to them. Every structure has that same count, which stay whole on the slab but are arranged anew, and its energy is taken against the layer alone, as its own search arranged it, which needn't be the lowest way. What is added can squeeze the spectators into the rest of a small cell, which can cost more than on a wide face at this coverage. Only a metal atom that is added, bare or in a complex, may bond to spectators, and not if one of its ligands is their like. Any other bond to one counts as another species, and so as another step. Whether such a layer would form, or last at a process's temperature, isn't tested here.", "the_layer_alone_in_rev-vdW-DF2": {"copies_by_their_bonds": {"O to 3 Mo": 16, "O to 4 Mo": 4}}, "known_errors": ["Against 9 binding energies of H, O and small molecules on Ru, Rh and Ir, derived from measurements, the mean absolute error was 0.33 eV (29% of the mean size) in rev-vdW-DF2, 0.49 (43%) in r²SCAN+rVV10, 0.33 (29%) in optB88-vdW and 0.29 (25%) in RPBE. In rev-vdW-DF2, all of them were too strong. RPBE's error is mostly that of NH₃ and two alkanes, which it binds too weakly or not at all. In rev-vdW-DF2, 7 differences between them of over 0.2 eV (0.61 on average) were 25% off, and 100% had the right sign. So rev-vdW-DF2 missed our pass mark (0.2 eV and 25%, with differences under 50% off and 85% right in sign). Trends between faces are barely tested. No measured case had a halogen, a precursor or a large ligand, or was on Mo or a compound.", "In all 26 whole reactions that were checked against tabulated enthalpies (of metal halides, carbonyls and RuO₄), all four methods put the way from the gaseous precursor to the film too far uphill, by a mean 1.6 to 1.9 eV a molecule (47% to 57% of the mean size). Their spread doesn't show this error, and how it's shared among the steps is unknown.", "That check is of clean faces. Among spectators only two values were checked, water's binding among O on Ru and CO's barrier to burning among O on Rh (with 0.44 of a layer, against the measured 0.5), and the mean absolute error was 0.18 eV (20% of the mean size) in rev-vdW-DF2, 0.33 (37%) in r²SCAN+rVV10, 0.18 (21%) in optB88-vdW and 0.27 (30%) in RPBE. These are too few for a pass.", "A lower arrangement may exist. A fragment that is no step's reactant has seldom had such a start.", "Of 161 random states and tops on covered faces, a search twice as long from another seed found one lower by over 0.1 eV for 29 (18%), by 1.12 eV at most, and only a higher one for 25. It found one for 1 of the 2 that had none.", "In 14 random cases with no spin in the narrower cells, VASP's r²SCAN+rVV10 gave the saddles' heights over their two ends within 0.008 eV of this program's on average (1.0% of their mean size), and 0.04 eV at worst."], "search": "The learned potential PET-MAD relaxed 56 starts, and then 32 changes to the lowest. The starts brought the free molecule down onto the layer or into a hole in it, or took its poses from the clean face, so a lower form may lie behind a barrier. Another learned potential relaxed the lowest again. DFT relaxed 4 of the proposed structures.", "reaction": "Mo(C6H6)2(g) → Mo(C6H6)2*", "its_energy_eV": {"covered": {"rev-vdW-DF2": -1.82, "r²SCAN+rVV10": -2.1, "optB88-vdW": -2.06, "RPBE": -0.89, "range": "1.21 eV, 70% of their mean size (0.28 eV without RPBE)", "signs": "agree"}, "clean": {"rev-vdW-DF2": -2.0, "r²SCAN+rVV10": -2.25, "optB88-vdW": -1.86, "RPBE": -0.15}}, "rise_from_the_clean_face_eV": {"rev-vdW-DF2": 0.19, "r²SCAN+rVV10": 0.15, "optB88-vdW": -0.2, "RPBE": -0.75, "range": "0.94 eV, 291% of their mean size (0.39 eV without RPBE)", "signs": "differ"}, "in_rev-vdW-DF2": {"bonded": "it lies clear of the slab", "bonded_on_the_clean_face": "C to 3 Mo; C to 1 Mo (×5)", "bonds_to_the_slab_Å": "none, and the nearest contact is 3.16 Å", "own_bonds_Å": {"Mo1–C2": 2.28, "Mo1–C4": 2.28, "C2–C4": 1.42, "Mo1–C6": 2.28, "C4–C6": 1.42, "Mo1–C8": 2.28, "C6–C8": 1.42, "Mo1–C10": 2.28, "C8–C10": 1.42, "Mo1–C12": 2.28, "C2–C12": 1.43, "C10–C12": 1.43, "Mo1–C14": 2.28, "Mo1–C16": 2.28, "C14–C16": 1.42, "Mo1–C18": 2.28, "C16–C18": 1.42, "Mo1–C20": 2.28, "C18–C20": 1.42, "Mo1–C22": 2.28, "C20–C22": 1.43, "Mo1–C24": 2.28, "C14–C24": 1.42, "C22–C24": 1.42}, "bader_charge_e": 0.8, "bader_charges_e": {"Mo1": 1.2, "C2": -0.12, "C4": -0.1, "C6": -0.11, "C8": -0.12, "C10": -0.12, "C12": -0.12, "C14": -0.1, "C16": -0.11, "C18": -0.12, "C20": -0.12, "C22": -0.12, "C24": -0.11}, "work_function_eV": {"the_layer_alone": 6.07, "with_it": 3.88}, "moment_of_the_cell_μB": 0.84, "wavenumbers_cm-1": "28 39 45 59 61 68 74 106 110 282 340 341 345 382 383 406 408 454 455 591 591 609 609 621 637 769 773 834 839 847 852 886 892 897 906 944 947 960 962 991 992 997 999 1000 1004 1117 1120 1126 1133 1134 1143 1311 1311 1353 1378 1413 1415 1416 1418 1449 1451 1485 1489 3090 3091 3093 3094 3099 3099 3105 3106 3108 3109 3114 3117", "to_the_nearest_spectators_Å": ["H15–O(l) 2.26", "H7–O(l) 2.30", "H17–O(l) 2.32"], "structure_Å": "Mo1 0.00 0.00 5.31; C2 -1.66 1.57 5.34; H3 -1.54 2.65 5.39; C4 -1.67 0.93 4.07; H5 -1.54 1.52 3.16; C6 -1.78 -0.49 3.99; H7 -1.75 -0.98 3.02; C8 -1.89 -1.26 5.17; H9 -1.94 -2.35 5.11; C10 -1.88 -0.62 6.45; H11 -1.93 -1.22 7.36; C12 -1.76 0.79 6.53; H13 -1.72 1.28 7.50; C14 1.68 -0.77 3.98; H15 1.55 -1.24 3.00; C16 1.81 0.64 4.08; H17 1.79 1.26 3.18; C18 1.90 1.25 5.36; H19 1.97 2.34 5.44; C20 1.87 0.46 6.54; H21 1.91 0.93 7.52; C22 1.74 -0.96 6.43; H23 1.69 -1.57 7.34; C24 1.65 -1.57 5.15; H25 1.52 -2.65 5.06; O(l) 0.92 -2.45 1.20; O(l) -1.91 -2.30 1.14; O(l) 1.84 2.48 1.21"}, "notes": ["Mo(C6H6)2* is bound differently on the clean face (C to 3 Mo; C to 1 Mo (×5)), so the two faces' values are of unlike states."], "doubts": ["Some of these results are doubtful; see the notes after them."], "notes_on_the_results": {"doubts": ["Mo(C6H6)2* has no bond to the surface, but a Bader charge of +0.80 e in rev-vdW-DF2. The energy of such a transfer of charge depends on the cell's area, and these functionals tend to overstate it."]}, "run_times": ["a search for a fragment's layers with the learned potential PET-MAD (137 atoms): 3,365 s on 16 vCPUs (AMD EPYC).", "anneals by molecular dynamics, and relaxations with a learned potential, and not DFT (120 atoms): 127 s on one shared H100.", "relaxations with a learned potential, and not DFT, 2 runs (120 to 145 atoms): 2 s each on one shared H100.", "rev-vdW-DF2 relaxation of a slab in our DFT code, 8 runs (120 to 145 atoms): 97 to 3,991 s each on 16 vCPUs (AMD EPYC).", "rev-vdW-DF2 single point on a slab in our DFT code, with a search for lower electronic states, 2 runs (120 atoms): 64 to 420 s each on 16 vCPUs (AMD EPYC).", "a search for a fragment's poses with the learned potential PET-MAD (125 atoms): 539 s on 16 vCPUs (AMD EPYC).", "a search for a fragment's poses among spectators with the learned potential PET-MAD (145 atoms): 636 s on 16 vCPUs (AMD EPYC).", "a run of our DFT code that needed more memory (120 atoms): 266 s on 16 vCPUs (AMD EPYC).", "rev-vdW-DF2 single point on a slab in our DFT code, with a search for lower electronic states, 2 runs (120 to 145 atoms): 310 to 341 s each on 32 vCPUs (AMD EPYC).", "r²SCAN+rVV10 single point on a slab in our DFT code, with a search for lower electronic states (120 atoms): 423 s on 16 vCPUs (AMD EPYC).", "optB88-vdW single point on a slab in our DFT code, with a search for lower electronic states (120 atoms): 142 s on 16 vCPUs (AMD EPYC).", "RPBE single point on a slab in our DFT code, with a search for lower electronic states (120 atoms): 119 s on 16 vCPUs (AMD EPYC).", "rev-vdW-DF2 force constants of an adsorbate by finite differences in our DFT code, 5 runs (145 atoms): 3,084 to 3,887 s each on 16 vCPUs (AMD EPYC).", "r²SCAN+rVV10 single point on a slab in our DFT code, with a search for lower electronic states (145 atoms): 474 s on 32 vCPUs (AMD EPYC).", "optB88-vdW single point on a slab in our DFT code, with a search for lower electronic states (145 atoms): 307 s on 32 vCPUs (AMD EPYC).", "RPBE single point on a slab in our DFT code, with a search for lower electronic states (145 atoms): 386 s on 32 vCPUs (AMD EPYC)."]}